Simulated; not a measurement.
{"formula": "Ag2CoAlF7", "space_group": "P-1", "property": "effective masses", "method": {"name": "r²SCAN+U without spin–orbit coupling or phonons, as the bare bands' conductivity masses, averaged over each edge's carriers at 300 K", "program": "The DFT code and BoltzTraP2 26.3.1"}, "notes": ["A carrier's mass is the harmonic mean over directions.", "The distance to the next band is the least at one k-point, among the states within 0.1 eV of the edge.", "A density-of-states mass is that of one band with both spins which would hold as many carriers.", "The moments are held in their order, which a real crystal may have lost at 300 K. Another order, even of nearly the same energy, can halve or double a heavy mass.", "These masses can depend strongly on the U, and with the same U two codes differed by a quarter in one of our tests. Real carriers in such a crystal may hop as small polarons, which are left out.", "The remaining notes are on the crystal's structure and ground state.", "In our tests on five chlorides and bromides, the gap in r²SCAN with a U was up to 1.5 eV too narrow. We have tested no fluoride, whose gap may be several eV too narrow.", "r²SCAN+U can choose the wrong magnetic order, or give one to a crystal that really has none.", "With a U, an order of the d orbitals can distort a crystal far more than it really does."], "caution": "Some of these results are doubtful; see the notes after them.", "structure": {"cell": {"a": 7.215, "b": 7.265, "c": 7.282, "alpha": 88.22, "beta": 60.38, "gamma": 60.71}, "sites": [["Ag", "1a", 0, 0, 0], ["Ag", "1b", 0, 0, 0.5], ["Ag", "1c", 0, 0.5, 0], ["Ag", "1d", 0.5, 0, 0], ["Co", "1g", 0, 0.5, 0.5], ["Co", "1h", 0.5, 0.5, 0.5], ["Al", "1e", 0.5, 0.5, 0], ["Al", "1f", 0.5, 0, 0.5], ["F", "2i", 0.1294, 0.6218, 0.6202], ["F", "2i", 0.2336, 0.1835, 0.4813], ["F", "2i", 0.2659, 0.7945, 0.1255], ["F", "2i", 0.2725, 0.435, 0.1811], ["F", "2i", 0.3115, 0.1271, 0.7952], ["F", "2i", 0.3852, 0.8205, 0.5623], ["F", "2i", 0.3984, 0.5127, 0.8163]], "relaxed_in": "r²SCAN+U (U = 2.3 eV on Co)", "starting_structure": "a calculated one from the Materials Cloud three-dimensional crystals database, as copied in the data set Massive Atomic Diversity"}, "values": {"electron_mass_mₑ": 0.57, "electron_masses_by_direction_mₑ": {"at 36° from a": 0.55, "at 42° from b": 0.59, "at 31° from the normal to the ac plane": 0.59}, "electron_density_of_states_mass_mₑ": 0.55, "effective_density_of_conduction_states_at_300_K_per_cm3": 1e+19, "conduction_bottom_at": "Γ", "distance_to_the_next_conduction_band_of_its_spin_eV": 1.57, "distance_to_the_conduction_bottom_of_the_other_spin_eV": 0.0, "hole_mass_mₑ": 9.9, "hole_masses_by_direction_mₑ": {"at 40° from b": 7.1, "at 27° from the normal to the bc plane": 9.6, "at 31° from c": 17}, "hole_density_of_states_mass_mₑ": 7.8, "effective_density_of_valence_states_at_300_K_per_cm3": 5.5e+20, "valence_top_at": "Γ", "distance_to_the_next_valence_band_of_its_spin_eV": 0.02, "distance_to_the_valence_top_of_the_other_spin_eV": 0.01}, "ground_state": {"method": "r²SCAN+U", "program": "dft", "energy_above_hull_meV_per_atom": 6, "magnetic_order": "ferrimagnetic"}, "notes_on_the_results": {"notes": ["The remaining notes are on the crystal's structure and ground state.", "The crystal's structure is within 0.1 Å of space group C2/c.", "The crystal's relaxation began in space group Imma with 22 atoms in the primitive cell, and didn't keep that symmetry.", "Its opposed Co moments are equal, as in an antiferromagnet, and it counts as ferrimagnetic only because no symmetry relates their sites."], "on_the_method": {"known_error": "We have no test on magnets or on bands as narrow as its holes', whose masses depend strongly on the functional and the U, and whose real carriers often hop as small polarons."}}, "run_times": {"this_property": ["r²SCAN+U single point with band energies, 5 runs (22 atoms, 150 k-points, spin-polarised): from 42 s (bands at 112 k-points) to 2.0 min (bands at 320 k-points) on 16 vCPUs, summing to 5.9 min.", "BoltzTraP2, band interpolation and Boltzmann transport (22 atoms, 12 bands, 635 irreducible k-points): 9 s on 4 vCPUs (AMD EPYC).", "Together these used 95 vCPU-minutes."]}}